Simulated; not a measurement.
{"formula": "Ba3Ce2UN6", "space_group": "C2/m", "property": "relaxed structure and formation energy", "method": {"name": "r²SCAN", "program": "dft", "known_error": "On compounds of Pa to Cm in our tests, with or without rVV10, it missed over 50 measured formation enthalpies by 0.07 to 0.08 eV per atom and 147 volumes by 2.2% on average. Its competing phases and elements may have used any of our builds. Put on one zero, their energies agreed within 0.13 meV per atom in nine of ten, but about one magnetic run in fifty ended in another state."}, "notes": ["A learned potential took the relaxation's first steps, and DFT finished it. No distortion of lower symmetry was looked for, except any that an order of spins or orbitals brings, so the crystal may be unstable against one.", "The values with spin–orbit coupling rest on a further run, with no atom moved and the spins started along c. All the others leave it out. With Pa to Cm we haven't tested the coupling's effect on the formation energy against measurement, and it can differ much between functionals and between programs.", "The hull is built from a list of measured and predicted phases of these elements, in the same method. Most of those were relaxed by a learned potential and then loosely by DFT, which in a few left the potential's cell as it was.", "In our tests the cohesive energies of Th to Cm missed by up to 1 eV per atom.", "The states at the Fermi level are averaged over about 0.1 eV.", "A label such as Ba1 counts that element's sites, in the structure's order.", "The formation energy is relative to bcc Ba, fcc Ce, α-U and N₂ molecules.", "Our list of phases has no other structure of this formula, so none was compared.", "r²SCAN leaves the 4f electron of trivalent Ce at the Fermi level, which can make an insulator a metal. A partly filled 4f shell has several states in r²SCAN, and a calculation can end in one that is up to 0.1 eV per atom above the lowest.", "A partly filled 5f shell has several states in r²SCAN, and a calculation can end in one that is up to 0.1 eV per atom above the lowest, with another gap and another ranking of the magnetic orders. In our tests, r²SCAN's volumes for metals with moments on uranium ran from 4% too small to 7% too large. In our tests against measurement, r²SCAN bound U₂N₃ too strongly, by 0.12 to 0.15 eV per atom, though it had UN's formation energy right.", "The moments on uranium are the spins alone, without the orbital moment, which opposes the spin and is usually as large or larger. The real moments on uranium, and their order, may be quite different, and in many such metals they vanish.", "Uranium has no stable isotope, so this crystal is radioactive.", "DFT can miss strong correlation in the 5f bands of uranium, so the real states at the Fermi level may be quite different.", "r²SCAN can give a metal moments that are too large, or that the real one lacks, and can choose the wrong order."], "caution": "Some of these results are doubtful; see the notes after them.", "structure": {"cell": {"a": 6.305, "b": 10.909, "c": 6.695, "beta": 108.24}, "sites": [["Ba", "2a", 0, 0, 0], ["Ba", "4g", 0, 0.3316, 0], ["Ce", "4h", 0, 0.1666, 0.5], ["U", "2d", 0, 0.5, 0.5], ["N", "4i", 0.2478, 0, 0.6849], ["N", "8j", 0.2167, 0.3436, 0.6805]], "relaxed_in": "r²SCAN", "before_relaxation": {"source": "a calculated one from the Alexandria database", "space_group": "C2/m", "cell": {"a": 6.322, "b": 10.945, "c": 6.737, "beta": 108.14}, "sites": [["Ba", "2a", 0, 0, 0], ["Ba", "4g", 0, 0.3311, 0], ["Ce", "4h", 0, 0.1665, 0.5], ["U", "2d", 0, 0.5, 0.5], ["N", "4i", 0.25, 0, 0.6777], ["N", "8j", 0.2125, 0.3458, 0.6733]]}}, "values": {"formation_energy_eV_per_atom": -1.327, "energy_above_hull_meV_per_atom": 0, "cohesive_energy_eV_per_atom": 5.35, "band_gap_eV": 0.0, "states_at_fermi_level_per_eV_per_atom": 0.39, "unenhanced_sommerfeld_coefficient_mJ_per_K2_per_mol_of_atoms": 0.93, "density_g_per_cm3": 7.7, "volume_Å3_per_atom": 18.22, "magnetic_order": "ferromagnetic", "kind_of_order_is_decided_in_this_method": false, "net_moment_μB_per_formula_unit": 1.28, "formation_energy_with_spin_orbit_eV_per_atom": -1.344, "band_gap_with_spin_orbit_eV": 0.0, "states_at_fermi_level_with_spin_orbit_per_eV_per_atom": 0.46, "dimensions_of_bonding": 3, "is_polar": false, "nearest_neighbours_Å": {"U–N": 2.28, "Ce–N": 2.45, "Ba–N": 2.87}, "neighbours": {"Ba1": "6 N (4 at 2.88 and 2 at 2.99 Å) [BaN₆ octahedron, angles 73 to 107°]", "Ba2": "6 N (2 at 2.87, 2 at 2.88 and 2 at 3.00 Å) [BaN₆ octahedron, angles 73 to 104°]", "Ce": "6 N (4 at 2.45 and 2 at 2.46 Å), 3 Ce (1 at 3.63 and 2 at 3.64 Å) and 3 U at 3.64 Å [CeN₆ octahedron, angles 76 to 100°]", "U": "6 N (4 at 2.28 and 2 at 2.30 Å) and 6 Ce at 3.64 Å [UN₆ octahedron, angles 83 to 97°]", "N1": "1 U at 2.30 Å, 2 Ce at 2.46 Å and 3 Ba (2 at 2.87 and 1 at 2.99 Å)", "N2": "1 U at 2.28 Å, 2 Ce at 2.45 Å and 3 Ba (2 at 2.88 and 1 at 3.00 Å)"}, "shortest_distances_of_other_pairs_Å": {"Ba–Ba": 3.62, "Ba–Ce": 3.8, "Ba–U": 3.81}, "lowest_mixture_of_other_formulas": [{"formula": "BaCeN2", "space_group": "P6_3/mmc", "share_of_atoms": 0.389, "formation_energy_eV_per_atom": -1.277, "structure_is_from": "the Materials Project"}, {"formula": "Ba4UN4", "space_group": "C2/m", "share_of_atoms": 0.25, "formation_energy_eV_per_atom": -1.039, "structure_is_from": "Alexandria"}, {"formula": "Ba3U4N9", "space_group": "R-3m", "share_of_atoms": 0.222, "formation_energy_eV_per_atom": -1.466, "structure_is_from": "Alexandria"}, {"formula": "CeN", "space_group": "Fm-3m", "share_of_atoms": 0.139, "formation_energy_eV_per_atom": -1.7, "structure_is_from": "the Materials Project"}], "energy_above_that_mixture_meV_per_atom": -8}, "notes_on_the_results": {"notes": ["Through its 6 N, each Ba shares edges with 6 Ba, 4 Ce and 2 U, and corners with 4 Ce and 2 U. Through its 6 N, Ce shares edges with 6 Ba, 3 Ce and 3 U, and corners with 6 Ba. Through its 6 N, U shares edges with 6 Ba and 6 Ce, and corners with 6 Ba.", "The relaxed crystal is itself among the listed phases, one from Alexandria.", "The magnetic order is undecided, since the lowest states are too close to rank with confidence."]}, "run_times": {"relaxation_and_ground_state": ["The learned potential PET-OMat, first guess at the structure, which DFT may not use (12 atoms): 10 s on 4 vCPUs (AMD EPYC).", "r²SCAN single point, 2 runs (12 atoms): 9 s (160 k-points, light settings) and 27 s (45 k-points, spin-polarised) on 4 vCPUs.", "r²SCAN single point, 13 runs: from 15 s (12 atoms, 180 k-points, spin-polarised, light settings) to 71 s (24 atoms, 256 k-points, spin-polarised) on 16 vCPUs (Intel Xeon), summing to 6.5 min.", "r²SCAN relaxation, 2 runs (12 atoms, 192 k-points): 65 s (6 steps) and 5.8 min (spin-polarised, 10 steps) on 16 vCPUs (Intel Xeon).", "r²SCAN single point with band energies (12 atoms, 8×8×8 k-mesh, bands at 306 k-points, spin-polarised): 64 s on 16 vCPUs (Intel Xeon).", "r²SCAN single point with density of states (12 atoms, 100 k-points, 800-point k-mesh for the density of states, spin-polarised): 34 s on 16 vCPUs (Intel Xeon).", "r²SCAN+SOC single point with density of states (12 atoms, 100 k-points, 800-point k-mesh for the density of states): 2.4 min on 16 vCPUs (Intel Xeon).", "Together these used 4.7 vCPU-hours."]}}